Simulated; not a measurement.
{"film": "amorphous Ga–Zn oxide (Ga:Zn = 5:1)", "defect": "an oxygen vacancy", "method": "Plane-wave PAW DFT in VASP 6.6.1, with the potentials In_d, Ga_d_GW, Zn, O and H, at 450 eV, in a periodic amorphous cell of about 72 metal atoms, made self-consistent at the one k-point (¼, ¼, ¼). Each run begins with a rough one in PBEsol, which in a charged cell gives a BRMIX warning, as it starts from neutral atoms. Every run is a single point at a structure that r²SCAN relaxed in our DFT code, in a cell that a learned potential had quenched. A defect's structure is a minimum from a search about one site. It needn't be the lowest there, nor its charge the stable one. The cell has one defect for about 100 O, and a uniform background cancels any charge. Its O are matched to the perfect film's by the least movement, which also names any vacant site, and a distance from the defect is from the nearest of that site and its H. r²SCAN and LAK are meta-GGAs, and HSE06 is a screened hybrid. A shift is a core electron's binding energy, as XPS sees it, less its element's mean in the perfect cell. An initial-state shift has no hole, and is that of the depth of r²SCAN's 1s level, for the metals too. A shift with the hole comes from the cost in total energy of taking an electron from one atom's O 1s, In 3d, Ga 2p or Zn 2p shell and out of the cell, while the valence electrons relax, without spin, and the atoms and the other core electrons are held. That cost less the 1s level's depth is set against its mean over eight O, or two atoms of that metal, drawn at random from the perfect cell, and the difference is added to the initial-state shift. A defect's cell is aligned with the perfect one on the levels of the half of the atoms that lie furthest from the defect. The atoms described are any hydroxyl's O, the nearest metal to any H on metal and, where electrons are trapped, the nearby metal or pair of metals whose spheres gain most s electrons in r²SCAN. Beside an H, those must also match the metals that hold the electrons in our DFT code. If that leaves no O or no metal, the most changed one is added, which is that within 4 Å whose 1s level the defect moves most, up or down. In, Ga and Zn count as bonded to O within 2.65, 2.35 and 2.5 Å, and to H within 2.45, 2.2 and 2.25, and H to O within 1.3.", "film's_making": "The film is modelled by 8 cubic, periodic and stoichiometric cells of 174 atoms, with no surface and no hydrogen of their own. A learned potential cooled each from a melt, at 10 K/ps from 1,900 to 700 K, at no pressure. r²SCAN relaxed the cells to zero pressure, though a cube keeps a shear stress of about 1 GPa, and aged them: it put a vacancy (neutral, and +2) or a proton at each O, or a hydride beside each metal atom, relaxed, undid that and relaxed again, and kept any form that was over 0.04 eV lower with no O–O or metal–metal bond. A wider search can still find lower ones. A sputtered or ALD film isn't made so, and its structure may differ.", "known_errors": "An initial-state shift can have the wrong sign beside a defect: in our first 450 or so defects, r²SCAN's hole added 0.4 to 1.0 eV at a hydroxyl, and took 0.3 to 1.0 eV from a metal with trapped electrons, 0.2 ± 0.1 from a hydride's metal and 0.1 ± 0.2 from an O beside a vacancy. Beside a charged defect that was alone, with no free carriers, the shifts would be roughly 0.2 eV higher for each positive charge and lower for each negative one, which can be 100% of them, and that isn't added. The few drawn atoms leave the zero of the shifts with a hole unsure by about 0.04 eV, or 8% of a shift of 0.5 eV. In five defects' cells, a cutoff of 600 eV or four k-points moved r²SCAN's shifts by at most 0.01 eV, or 2% of their mean size. Between gases, such shifts were within about 5% of those of PySCF with all electrons, though each metal had only two or three gases. No larger cell was tried, and no second code has repeated a film.", "lab_check": "Against hydroxyls' measured O 1s shifts in eight crystalline hydroxides and oxyhydroxides, r²SCAN's were 14% (0.16 eV) off on average, mostly too small, which passes our bar of 25%. LAK's and HSE06's were 12% off. In amorphous InGaZnO₄, ZnGa₂O₄ and ZnAl₂O₄, seven separations of O 1s from a metal's line, less the same in that metal's own oxide, were 92% (0.23 eV) off in r²SCAN, which misses that bar, though the sources themselves scatter by 0.1 to 0.3 eV. The shifts of metal–metal bonds in GaSe and InSe had the right sign and were 33% too small, but are too few for a test. No shift at a vacancy or a hydride was checked.", "series": "XPS shifts: oxygen vacancies in amorphous Ga–Zn oxide (Ga:Zn = 5:1)", "cell": {"name": "cell 2, site 115", "atoms_with_no_defect": "Ga60 Zn12 O102", "side_Å": 12.89, "film's_density_g/cm³": 5.2}, "charge": "0", "metals_about_the_vacant_site_in_the_perfect_film": "Ga3", "atoms_within_4_Å_of_the_defect_or_described_below,_by_their_numbers_in_this_cell,_xyz_in_Å": "the vacant site: 0.00 0.00 0.00; Ga 48: 1.47 -0.41 0.03; Ga 40: 0.20 1.01 1.57; O 163: -2.09 -0.67 0.63; Ga 19: -1.87 -1.21 -1.11; O 79: 1.98 -0.49 -1.78; O 161: 1.65 -2.02 0.94; O 133: -1.68 2.26 -0.11; O 92: -2.06 0.30 -2.17; O 106: -0.67 -2.17 -2.06; Ga 38: -2.70 1.19 1.02; O 72: -1.47 1.45 2.36; O 78: 3.00 0.51 0.77; O 83: 0.42 0.02 3.19; O 100: 0.88 2.81 1.62; O 75: 1.91 2.47 -1.32; Ga 21: -2.08 -2.27 1.73; Ga 42: -2.13 2.14 -1.87; Zn 68: 2.56 2.43 0.47; Zn 62: 1.74 -1.27 2.88; O 101: -1.41 -3.34 0.17; Zn 66: 0.80 -1.60 -3.24; Ga 29: 2.72 1.12 -2.29", "atoms": [{"line": "O 1s of atom 79", "is": "the most changed O within 4 Å", "neighbours_(and_how_many_O_each_metal_has)": "Ga at 1.85 Å (4 O), Ga at 1.88 Å (3 O), Zn at 2.18 Å (5 O)", "from_the_defect_Å": 2.71, "in_the_perfect_film": "Ga at 1.84 Å (4 O), Ga at 1.86 Å (4 O), Ga at 2.16 Å (5 O), Zn at 2.29 Å (5 O)", "moved_from_there_Å": 0.36, "initial-state_shift_in_r²SCAN_eV": -0.09, "of_which_the_change_from_the_perfect_film_eV": -0.37, "shift_with_the_hole_eV": {"r²SCAN": -0.39, "LAK": -0.4, "HSE06": -0.41}}, {"line": "Ga 2p of atom 40", "is": "a metal with a share of the trapped electrons", "neighbours": "O at 1.90, 1.92 and 1.93 Å; nearest metal Ga at 2.45 Å", "from_the_defect_Å": 1.87, "in_the_perfect_film": "O at 1.85, 1.85, 1.86 and 1.87 Å; nearest metal Ga at 2.80 Å", "moved_from_there_Å": 0.22, "s_electrons_gained_in_r²SCAN": 0.12, "initial-state_shift_in_r²SCAN_eV": -0.06, "of_which_the_change_from_the_perfect_film_eV": -0.25, "shift_with_the_hole_eV": {"r²SCAN": -0.52, "LAK": -0.53, "HSE06": -0.59}}, {"line": "Ga 2p of atom 48", "is": "a metal with a share of the trapped electrons", "neighbours": "O at 1.86, 1.88 and 1.93 Å; nearest metal Ga at 2.45 Å", "from_the_defect_Å": 1.53, "in_the_perfect_film": "O at 1.80, 1.84, 1.85 and 1.89 Å; nearest metal Ga at 3.01 Å", "moved_from_there_Å": 0.51, "s_electrons_gained_in_r²SCAN": 0.08, "initial-state_shift_in_r²SCAN_eV": -0.19, "of_which_the_change_from_the_perfect_film_eV": -0.16, "shift_with_the_hole_eV": {"r²SCAN": -0.63, "LAK": -0.65, "HSE06": -0.67}}], "other_atoms_within_4_Å": {"columns": "the atom (and its neighbours), its distance from the defect in Å, its initial-state shift in r²SCAN, and the change in that from the perfect film, in eV", "rows": ["O 163 (Ga3, was Ga4) 2.28 0.17 -0.10", "Ga 19 (4 O) 2.49 0.15 0.02", "O 161 (Ga2Zn) 2.77 -0.35 -0.24", "O 133 (Ga2Zn) 2.82 -0.19 -0.08", "O 92 (Ga3) 3.01 0.07 0.10", "O 106 (Ga2Zn) 3.07 -0.06 0.14", "Ga 38 (5 O) 3.12 0.09 0.03", "O 72 (Ga4) 3.13 -0.26 -0.14", "O 78 (Ga2Zn) 3.14 -0.28 -0.33", "O 83 (Ga2Zn) 3.22 -0.51 -0.30", "O 100 (Ga2Zn2) 3.36 0.16 -0.32", "O 75 (Ga2Zn) 3.38 0.21 -0.09", "Ga 21 (5 O) 3.53 -0.08 -0.28", "Ga 42 (4 O) 3.56 -0.57 0.03", "Zn 68 (4 O) 3.56 0.25 -0.14", "Zn 62 (4 O) 3.60 0.13 -0.15", "O 101 (Ga3) 3.63 -0.59 -0.16", "Zn 66 (5 O) 3.70 -0.45 0.00", "Ga 29 (4 O) 3.73 -0.05 -0.18"]}, "initial-state_shifts_in_r²SCAN_of_the_cell's_101_O": {"mean_change_from_the_perfect_film_of_the_12_within_4_Å_eV": -0.16, "greatest_eV": {"here": 0.91, "at_the_same_sites_in_the_perfect_film": 0.72}, "number_over_+0.8_eV": {"here": 1, "at_the_same_sites_in_the_perfect_film": 0}}, "mean_seconds_for_one_hole_on_16_vCPUs,_with_the_last_two_starting_from_r²SCAN's_orbitals": {"the start in PBEsol": 365, "r²SCAN": 409, "LAK": 441, "HSE06": 3459}, "run_times": ["r²SCAN ground state, with core levels and field gradients, in VASP, 2 runs (173 to 174 atoms): 493 to 662 s each on 16 vCPUs (Intel Xeon).", "single points with a core hole in r²SCAN, then LAK, then HSE06, in VASP, 3 runs (173 atoms): 3,587 to 6,379 s each on 16 vCPUs (AMD EPYC, Intel Xeon).", "LAK ground state, with core levels and field gradients, in VASP (173 atoms): 972 s on 16 vCPUs (AMD EPYC).", "HSE06 ground state, with core levels and field gradients, in VASP (173 atoms): 4,246 s on 16 vCPUs (AMD EPYC)."]}